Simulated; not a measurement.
{"formula": "Hf2Zr3Al", "space_group": "Pmc2_1", "property": "orbital make-up of the electronic states", "method": {"name": "r²SCAN, with Löwdin's projections of the states", "program": "our DFT code", "known_error": "In our tests on 61 crystals, our DFT code and VASP agreed within 0.05 eV on a centre and 1 point on a share nine times in ten, but another choice of orbitals often changes a share by 10 to 60% of itself, and typically moves a centre by 0.1 eV, or by 0.3 for an early metal's d and 0.7 for a metal's p."}, "notes": ["Our DFT code projects the states on free atoms' orbitals, made orthogonal by Löwdin's method, and our own script averages over energy, so counts and shares are approximate.", "A shell's centre is the mean energy of the middle 80% of its filled states, over all its element's atoms, and its marks are the means around their 10% and 90% points. Its count includes its share of the bonds, so a formally empty shell has one too.", "Energies are from the Fermi level, and states are counted down to −17 eV. A shell may have gaps between its marks, so its centre is a mean and needn't be a level. Weight in a distant band can pull a mark far out, and the centre too.", "Densities of states are of both spins, and are converged to about 5%, except beside narrow peaks and in dips. Those at the Fermi level are averaged over about 0.1 eV, so beside a steep edge they take in its tail.", "The rest of the states lies in shells that aren't named, such as most elements' outer s, or in no orbital, as between the atoms. Most metals' empty p shells aren't projected on, so their neighbours' counts and shares take in part of that weight.", "These states are calculated without spin–orbit coupling, which would split Hf 5d."], "values": {"filled_shells": {"Hf 5d": {"electrons_per_atom": 3.0, "centre_eV": -1.67, "lower_mark_eV": -3.3, "upper_mark_eV": -0.5}, "Zr 4d": {"electrons_per_atom": 3.1, "centre_eV": -1.61, "lower_mark_eV": -3.4, "upper_mark_eV": -0.5}, "Al 3p": {"electrons_per_atom": 2.3, "centre_eV": -2.4, "lower_mark_eV": -5.0, "upper_mark_eV": -0.7}}, "states_at_the_fermi_level_per_eV_per_atom": 0.99, "mean_states_per_eV_per_atom_in_ranges_from_the_fermi_level": {"−1.5 to 0 eV": 1.03, "−0.3 to 0 eV": 0.57, "0 to 0.3 eV": 1.02, "0 to 1.5 eV": 1.14}, "shares_at_the_fermi_level_percent": {"Zr 4d": 47, "Hf 5d": 36, "Al 3p": 6, "the rest": 11}, "states_at_the_fermi_level_per_eV_per_atom_of_its_element": {"Hf 5d": 1.07, "Zr 4d": 0.93, "Al 3p": 0.33}}, "structure": {"cell": {"a": 5.061, "b": 9.35, "c": 5.53}, "sites": [["Hf", "2a", 0, 0.0866, 0], ["Hf", "2b", 0.5, 0.2639, 0.1427], ["Zr", "2a", 0, 0.2478, 0.4989], ["Zr", "2a", 0, 0.4343, 0.9329], ["Zr", "2b", 0.5, 0.0854, 0.6677], ["Al", "2b", 0.5, 0.4171, 0.6267]], "relaxed_in": "r²SCAN", "starting_structure": "a calculated one from the Alexandria database"}, "ground_state": {"method": "r²SCAN", "program": "our DFT code", "energy_above_hull_meV_per_atom": 84, "magnetic_order": "none"}, "notes_on_the_results": {"notes": ["Within 1.5 eV of the Fermi level the density of states, per eV and atom and averaged over about 0.1 eV, is highest (1.48) at +1.25 eV. Within 1.5 eV of the Fermi level it is lowest (0.42) at −0.25 eV."]}, "run_times": {"this_property": ["Our DFT code, r²SCAN single point with density of states (12 atoms, 196 k-points, 1,092-point k-mesh for the density of states): 2.0 min on 16 vCPUs (Intel Xeon)."]}}